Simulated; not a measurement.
{"formula": "ZnNiMnTe3", "space_group": "P2_1/m", "property": "electric field gradients and quadrupole couplings", "method": {"name": "r²SCAN+rVV10", "program": "our DFT code", "known_error": "In our tests on 74 crystals, none a known magnet or with a U, 83 quadrupole couplings lay typically 10% from the measured ones, but small ones can be far off, and in four salts with nearly degenerate d orbitals Fe's Mössbauer splittings were mostly 1.6 to 3 times too large."}, "notes": ["The gradients are for atoms at rest. Vzz is the tensor's principal value of largest size. A coupling is the size of eQVzz/h, for the isotope's tabulated quadrupole moment Q (Stone, IAEA, INDC(NDS)-0833, 2021). A site's number counts its element's sites in the structure's order.", "Spin–orbit coupling is left out, which can move the gradients at and beside Te. In our tests it moved some heavy elements' by next to nothing, and Bi's in Bi₂Se₃ by over half.", "The gradient at Ni is less sure than the known error says. In our repeats of gradients over 0.3 × 10²¹ V/m² that passed our other checks, our DFT code's and VASP's sizes differed by over a quarter at 17 of 48 sites of Ni and 12 of 44 of Ir, against 4% of all others.", "The gradients are those of the magnetic state, whose order, uneven filling of the orbitals or slight distortion can give a site a gradient or an asymmetry that the structure's symmetry forbids. Where it makes a site's atoms differ, the largest is given. An NQR line leaves out the hyperfine field of that order, which would split it.", "The remaining notes are on the crystal's structure and ground state.", "r²SCAN+rVV10 can give a metal moments that are too large, or that the real one lacks, and can choose the wrong order."], "caution": "Some of these results are doubtful; see the notes after them.", "structure": {"cell": {"a": 7.455, "b": 3.972, "c": 10.216, "beta": 104.04}, "sites": [["Zn", "2e", 0.1154, 0.25, 0.0894], ["Ni", "2e", 0.5473, 0.25, 0.4304], ["Mn", "2e", 0.6772, 0.25, 0.6948], ["Te", "2e", 0.0538, 0.25, 0.8181], ["Te", "2e", 0.2401, 0.25, 0.4982], ["Te", "2e", 0.478, 0.25, 0.175]], "relaxed_in": "r²SCAN+rVV10", "starting_structure": "a calculated one from the Open Quantum Materials Database"}, "values": {"sites": {"Zn": {"Vzz_1e21_V_per_m2": -1.41, "asymmetry": 0.49, "isotope": "67Zn", "quadrupole_coupling_size_MHz": 4.17, "highest_NQR_line_MHz": 1.2}, "Ni": {"Vzz_1e21_V_per_m2": 1.34, "asymmetry": 0.87, "isotope": "61Ni", "quadrupole_coupling_size_MHz": 5.24, "highest_NQR_line_MHz": 2.94}, "Mn": {"Vzz_1e21_V_per_m2": 0.75, "asymmetry": 0.52, "Vzz_axis": "at 60° to its shortest bond (to Ni)", "isotope": "55Mn", "quadrupole_coupling_size_MHz": 6.0, "highest_NQR_line_MHz": 1.72}, "Te1": {"Vzz_1e21_V_per_m2": 7.94, "asymmetry": 0.13}, "Te2": {"Vzz_1e21_V_per_m2": 7.33, "asymmetry": 0.92}, "Te3": {"Vzz_1e21_V_per_m2": -7.47, "asymmetry": 0.86}}}, "ground_state": {"method": "r²SCAN+rVV10", "program": "our DFT code", "energy_above_hull_meV_per_atom": 75, "magnetic_order": "ferrimagnetic", "kind_of_order_is_decided_in_this_method": false}, "notes_on_the_results": {"notes": ["By Löwdin's projections, Mn's d orbitals hold 5.51 electrons, and dxy + dx²−y² − (dxz + dyz)/2 − dz² is +0.02, with z along the axis of Vzz. These counts move charge from anions to cations, so they compare only between sites with like neighbours, and to about 0.03 electron. A positive imbalance makes Vzz more positive, but uneven p orbitals, which aren't counted, often outweigh it.", "At Zn, Ni, Te1, Te2 and Te3, a coarser mesh of k-points may change the gradient by up to a quarter, or by 0.04 × 10²¹ V/m² where it is small.", "Where the asymmetry is near 1, Vzz's sign and axis say little.", "The remaining notes are on the crystal's structure and ground state.", "The magnetic order is undecided, since the lowest states are too close to rank with confidence."]}, "run_times": {"this_property": ["Our DFT code, r²SCAN+rVV10 single point with electric field gradients, 2 runs (12 atoms, spin-polarised): 47 s (320 k-points) and 3.6 min (630 k-points) on 16 vCPUs.", "Our DFT code, r²SCAN+rVV10 single point (12 atoms, 320 k-points, spin-polarised): 2.6 min on 16 vCPUs (Intel Xeon).", "Together these used 1.9 vCPU-hours."]}}